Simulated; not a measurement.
{"film": "amorphous In–Ga–Zn oxide (In:Ga:Zn = 1:3:2)", "defect": "one added H", "method": "Plane-wave PAW DFT in VASP 6.6.1, with the potentials In_d, Ga_d_GW, Zn, O and H, at 450 eV, in a periodic amorphous cell of about 72 metal atoms, made self-consistent at the one k-point (¼, ¼, ¼). Each run begins with a rough one in PBEsol, which in a charged cell gives a BRMIX warning, as it starts from neutral atoms. Every run is a single point at a structure that r²SCAN relaxed in our DFT code, in a cell that a learned potential had quenched. A defect's structure is a minimum from a search about one site. It needn't be the lowest there, nor its charge the stable one. The cell has one defect for about 100 O, and a uniform background cancels any charge. Its O are matched to the perfect film's by the least movement, which also names any vacant site, and a distance from the defect is from the nearest of that site and its H. r²SCAN and LAK are meta-GGAs, and HSE06 is a screened hybrid. A quadrupole coupling, as NMR sees it, is C_Q = eQV_zz/h, where V_zz is the largest principal value in size of the electric field gradient at the nucleus, with the atoms at rest and no spin. η is that tensor's asymmetry, from 0 to 1, and near 1 the sign of C_Q means little. Q is 2.85783 for ²H, −25.58 for ¹⁷O, 772 for ¹¹⁵In, 107 for ⁷¹Ga and 122 for ⁶⁷Zn, in mb (Pyykkö, Mol. Phys. 116, 1328, 2018), the last good to 8%. The cores are frozen, so their polarisation is left out. The atoms described are any H, any hydroxyl's O, the nearest metal to any H on metal and, where electrons are trapped, the nearby metal or pair of metals whose spheres gain most s electrons in r²SCAN. Beside an H, those must also match the metals that hold the electrons in our DFT code. If that leaves no O or no metal, the most changed one is added, which is that within 4 Å whose 1s level the defect moves most, up or down. In, Ga and Zn count as bonded to O within 2.65, 2.35 and 2.5 Å, and to H within 2.45, 2.2 and 2.25, and H to O within 1.3.", "film's_making": "The film is modelled by 8 cubic, periodic and stoichiometric cells of 168 atoms, with no surface and no hydrogen of their own. A learned potential cooled each from a melt, at 10 K/ps from 1,900 to 700 K, at no pressure. r²SCAN relaxed the cells to zero pressure, though a cube keeps a shear stress of about 1 GPa, and aged them: it put a vacancy (neutral, and +2) or a proton at each O, or a hydride beside each metal atom, relaxed, undid that and relaxed again, and kept any form that was over 0.04 eV lower with no O–O or metal–metal bond. A wider search can still find lower ones. A sputtered or ALD film isn't made so, and its structure may differ.", "known_errors": "Against PySCF's r²SCAN with all electrons in 11 small molecules, the gradients at In, Ga and Zn were on average 10 to 12% too small with the usual potentials, and 2 to 4% with semicore ones, which free the next s and p shells. With either they were about 4% too small at O, and 3% too large at H. In four cells of amorphous InGaZnO₄, semicore potentials raised In's by 10%, Ga's by 9% and Zn's by 4%. No value here is corrected for that. In five defects' cells with the usual potentials, a cutoff of 600 eV or four k-points moved an element's in r²SCAN by under 1% on average. No larger cell was tried, and no second code has repeated a film.", "lab_check": "Against seven measured couplings of Zn, Ga and O in crystalline oxides and hydroxides, r²SCAN's median miss was 20%, which misses our bar of 15%, LAK's 20% and HSE06's 18%. r²SCAN's were 20 to 26% too small at three Ga, 43% at the one Zn, and up to 17% too large at three O. With semicore potentials, which we tried afterwards, its median miss was 18%. We found none at In or H, or in a film.", "series": "Quadrupole couplings: added H atoms in amorphous In–Ga–Zn oxide (In:Ga:Zn = 1:3:2)", "cell": {"name": "cell 2, site 85", "atoms_with_no_defect": "In12 Ga36 Zn24 O96", "side_Å": 12.81, "film's_density_g/cm³": 5.48}, "charge": "−1", "hydrogen_is": "a hydroxyl", "atoms_within_4_Å_of_the_defect_or_described_below,_by_their_numbers_in_this_cell,_xyz_in_Å": "H 168: 0.00 0.00 0.00; O 131: 0.11 -0.98 0.00; O 74: 0.04 1.83 0.27; Zn 55: -0.14 -1.13 -1.97; Ga 29: 0.47 1.18 2.01; Ga 14: -1.39 -1.47 1.38; O 119: -1.23 0.22 2.20; O 159: -1.72 -0.03 -2.12; In 5: 1.31 1.97 -1.44; O 120: 2.74 0.72 -0.56; O 106: 0.77 0.55 -2.93; In 10: 3.01 -1.13 0.37; O 116: -2.79 -1.70 0.05; Ga 43: -1.23 3.23 0.07; O 85: -0.28 -2.72 2.13; Ga 46: -3.23 -0.43 -1.24; Zn 58: 0.88 -3.46 0.73; O 78: 2.44 -2.57 1.66; O 113: 0.19 -2.74 -2.88; O 83: -0.02 3.66 -1.60; Ga 39: 2.75 1.05 2.99", "about_this_form": ["A wider search in r²SCAN has since found a lower form at this site and charge.", "Its H is bonded as at charge +1, and metals nearby trap the two further electrons. Except in Ga-rich films with no In, such forms nearly always lie over their site's form at +1 in HSE06, even with the Fermi level at the conduction edge.", "The film doesn't go back once this defect is undone, so its changes include a lasting rearrangement."], "nuclei": [{"nucleus": "²H of atom 168", "is": "a hydroxyl's H", "neighbours_(and_how_many_O_each_metal_has)": "nearest O at 0.981 and 1.85 Å; its O has Zn at 1.99 Å (4 O), Ga at 2.10 Å (5 O)", "C_Q_MHz": {"r²SCAN": 0.242, "LAK": 0.24, "HSE06": 0.243}, "η": {"r²SCAN": 0.08, "LAK": 0.09, "HSE06": 0.08}}, {"nucleus": "¹⁷O of atom 131", "is": "a hydroxyl's O", "neighbours_(and_how_many_O_each_metal_has)": "Zn at 1.99 Å (4 O), Ga at 2.10 Å (5 O); H at 0.981 Å", "from_the_defect_Å": 0.98, "in_the_perfect_film": "Ga at 1.89 Å (4 O), Zn at 1.92 Å (4 O), In at 2.27 Å (6 O), Zn at 2.33 Å (6 O)", "moved_from_there_Å": 0.51, "in_the_perfect_film_in_r²SCAN": {"C_Q_MHz": -3.72, "η": 0.96}, "C_Q_MHz": {"r²SCAN": -5.1, "LAK": -5.39, "HSE06": -5.17}, "η": {"r²SCAN": 0.75, "LAK": 0.67, "HSE06": 0.76}}, {"nucleus": "⁷¹Ga of atom 29", "is": "a metal with a share of the trapped electrons", "neighbours": "O at 1.89, 1.90 and 1.96 Å; nearest metal Ga at 2.49 Å", "from_the_defect_Å": 2.37, "in_the_perfect_film": "O at 1.82, 1.83, 1.86 and 1.87 Å; nearest metal Ga at 3.05 Å", "moved_from_there_Å": 0.32, "s_electrons_gained_in_r²SCAN": 0.09, "in_the_perfect_film_in_r²SCAN": {"C_Q_MHz": -6.7, "η": 0.85}, "C_Q_MHz": {"r²SCAN": -18.2, "LAK": -19.6, "HSE06": -19.0}, "η": {"r²SCAN": 0.43, "LAK": 0.41, "HSE06": 0.43}}, {"nucleus": "⁷¹Ga of atom 39", "is": "a metal with a share of the trapped electrons", "neighbours": "O at 1.87, 1.90 and 1.91 Å; nearest metal Ga at 2.49 Å", "from_the_defect_Å": 4.19, "in_the_perfect_film": "O at 1.80, 1.84, 1.85 and 1.85 Å; nearest metal Zn at 2.79 Å", "moved_from_there_Å": 0.3, "s_electrons_gained_in_r²SCAN": 0.09, "in_the_perfect_film_in_r²SCAN": {"C_Q_MHz": -13.2, "η": 0.8}, "C_Q_MHz": {"r²SCAN": -20.4, "LAK": -21.9, "HSE06": -21.5}, "η": {"r²SCAN": 0.52, "LAK": 0.5, "HSE06": 0.5}}], "other_atoms_within_4_Å": {"columns": "the atom (and its neighbours), its distance from the defect in Å, C_Q in MHz in the perfect film in r²SCAN, the same here in r²SCAN, LAK and HSE06, and η here in r²SCAN", "rows": ["O 74 (InGa2) 1.85 4.47 4.25 3.88 4.50 0.40", "Zn 55 (4 O) 2.28 23.1 -26.6 -26.9 -27.7 0.83", "Ga 14 (5 O, was 4 O) 2.45 -10.5 -15.5 -15.8 -16.1 0.97", "O 119 (Ga3) 2.53 4.52 4.03 3.87 4.18 0.77", "O 159 (GaZn2) 2.73 4.51 4.42 4.07 4.62 0.74", "In 5 (5 O) 2.77 181 163 161 171 0.36", "O 120 (In2Ga) 2.89 5.26 5.70 5.27 5.97 0.40", "O 106 (InGaZn2) 3.08 2.89 3.29 3.03 3.48 0.51", "In 10 (4 O, was 6 O) 3.24 -300 -360 -357 -385 0.82", "O 116 (Ga3Zn) 3.27 -2.97 -2.68 -2.57 -2.78 0.41", "Ga 43 (5 O) 3.46 11.5 9.7 9.5 10.1 0.83", "O 85 (GaZn3) 3.46 -2.84 -2.64 -2.54 -2.77 0.33", "Ga 46 (4 O) 3.49 -17.0 -16.1 -16.0 -16.8 0.40", "Zn 58 (5 O, was 6 O) 3.64 11.1 21.3 21.8 21.6 0.11", "O 78 (InZn3, was InGa2) 3.92 5.52 -4.41 -4.14 -4.71 0.61", "O 113 (Ga2Zn) 3.98 5.36 5.47 5.06 5.67 0.32", "O 83 (In2Ga2) 3.99 -0.99 -1.53 -1.51 -1.55 0.26"]}, "run_times": ["r²SCAN ground state, with core levels and field gradients, in VASP, 2 runs (168 to 169 atoms): 660 to 946 s each on 16 vCPUs (AMD EPYC).", "LAK ground state, with core levels and field gradients, in VASP (169 atoms): 726 s on 16 vCPUs (Intel Xeon).", "HSE06 ground state, with core levels and field gradients, in VASP (169 atoms): 2,236 s on 16 vCPUs (AMD EPYC)."]}